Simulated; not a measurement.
{"formula": "CaSiN2", "space_group": "Pbca", "property": "point defect", "of": {"defect": "Li on Ca's site", "site": ["Ca", "8c", 0.241, 0.509, 0.5651]}, "method": {"name": "HSE06 supercell at one k-point, with the atoms held where r²SCAN left them after a search in PBEsol, and corrected for its size", "program": "VASP 6.6.1, with our DFT code for the band gap and the permittivities, and pydefect 0.10.1 for the correction", "known_error": "Only two deep acceptors' levels were checked, which were 0.06 and 0.13 eV deeper than measured; it binds localised holes less deeply than our study in r²SCAN, by up to 2 eV in the widest gaps."}, "notes": ["Only the nearest neighbours are listed, so longer bonds may be left out.", "The remaining notes are on the crystal's structure and ground state.", "A real form can lie above another if it is made at high pressure or temperature. DFT can also misrank two forms, as r²SCAN puts rutile above anatase, and hcp Co above bcc.", "The gap in r²SCAN is typically 20 to 30% too narrow, by our tests."], "caution": "Some of these results are doubtful; see the notes after them.", "values": {"host_band_gap_eV": 4.75, "stable_charges": [0, -1], "further_charges_may_be_stable": true, "transition_levels": [{"charges": "0/-1", "above_valence_band_eV": 0.31, "below_conduction_band_eV": 4.43}]}, "structure": {"cell": {"a": 5.121, "b": 10.196, "c": 14.788}, "sites": [["Ca", "8c", 0.1521, 0.2257, 0.1875], ["Ca", "8c", 0.241, 0.509, 0.5651], ["Si", "8c", 0.1837, 0.23, 0.4373], ["Si", "8c", 0.2272, 0.5163, 0.812], ["N", "8c", 0.0949, 0.5232, 0.2156], ["N", "8c", 0.1486, 0.7231, 0.0354], ["N", "8c", 0.1953, 0.5732, 0.4091], ["N", "8c", 0.2234, 0.1799, 0.8382]], "relaxed_in": "r²SCAN", "starting_structure": "a measured one from the Crystallography Open Database"}, "ground_state": {"method": "r²SCAN", "program": "our DFT code", "energy_above_hull_meV_per_atom": 14, "magnetic_order": "none"}, "notes_on_the_results": {"notes": ["Charges from +1 to −1 were calculated, in a supercell of 128 atoms whose images lie 10.2 Å apart. There, at one mean-value k-point, away from Γ, VASP relaxed ten defect structures with PBEsol, and then, with r²SCAN, the best at each charge that the defect held. A relaxation stops, often at its first step in the second functional, once it is predicted to gain under 4 meV more in the first or 8 meV in the second, and that gain is counted. One that runs out of steps may have up to 50 meV left. The size correction (after Kumagai and Oba) uses a static permittivity of 10.9 to 17.4 by axis. Of two sites it is on the one that is lowest at a charge of −1, by 0.40 eV in PBEsol. Its other charges were started only there, and on another site its levels may differ.", "VASP then ran HSE06 on two of the defect's structures and on the perfect cell, with the atoms held. Those are the states that were stable in r²SCAN or might become so, and the hybrid hasn't tested any other charge. The valence-band top is the perfect cell's highest level, moved by r²SCAN's step from its k-point to the true top, and the gap of 4.7 eV is HSE06's by our DFT code.", "As the Fermi level rises through the gap, the defect's charge goes from 0 to −1. (0/−1) lies 0.31 eV above the valence-band top and 4.43 eV below the conduction-band bottom. No positive state was found to be stable in the gap (but no starting structure put a second hole into the first one's distortion).", "Counting from the valence-band top, the study from r²SCAN's energies, in the same gap, has (0/−1) at 0.54 eV. That study's energy at a charge of 0 isn't plain r²SCAN's, whose self-interaction tends to spread a carrier. The trapped hole's energy is taken from its orbital, as calculated in the same structure without that carrier.", "At a charge of −1, it has 4 N at 2.11 to 2.44 Å, where Ca had 5 N at 2.40 to 2.81 Å (of which 1 N is now 3.41 Å away), and lies 0.5 Å off the site. At a charge of 0, with one unpaired electron and 41% of the atoms' spin on one N, it has 4 N at 2.10 to 2.41 Å, where Ca had 5 N at 2.40 to 2.81 Å (of which 1 N is now 3.43 Å away), and lies 0.5 Å off the site.", "With self-interaction taken out, the study in r²SCAN traps a hole 0.54 eV from the valence-band top, at a charge of 0. Methods can differ by half an eV or more on such a carrier, even on one structure.", "HSE06 often makes so wide a gap too narrow, by a few tenths of an eV or, in the widest, by over 2 eV, so levels may lie further from one edge or both than is given, and one just inside the true gap may be missed.", "The remaining notes are on the crystal's structure and ground state.", "The crystal lies 14 meV per atom above another structure of this formula, one from our own calculations in space group P2_12_12_1."]}, "run_times": {"this_property": ["Our DFT code, r²SCAN single point (64 atoms, 16 k-points): 15 s on 16 vCPUs (AMD EPYC).", "Our DFT code, HSE06 single point with band energies (64 atoms, 8 k-points, bands at 1 k-point): 3.4 min on 32 vCPUs (AMD EPYC).", "Our DFT code, r²SCAN single point with band energies (64 atoms, 30 k-points, bands at 4 k-points): 25 s on 16 vCPUs (AMD EPYC).", "Our DFT code, r²SCAN DFPT Γ-point phonons, permittivity and Born charges with their ground state (64 atoms, 16 k-points, further k-points of its own for the field's response): 5.7 min on 16 vCPUs (AMD EPYC).", "pydefect, finite-size charge corrections, 19 runs: 2 to 7 s each on 4 vCPUs (AMD EPYC), summing to 74 s.", "Its runs, timed or not, include those on the perfect crystal, and the semilocal search for the defect's structures."]}}